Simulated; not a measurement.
{"series": "Responses to fields and strains: Hf0.5Zr0.5O2 with 2 X on cation sites, 2 Sc on cation sites and 2 anion vacancies, in a cell of 32 formula units, stress-free", "what_changes": "the element X", "about": "These values are gathered from the members' own records, and the series may have further members that aren't given here. A pair of members is compared in the methods that have both. The methods disagree on it if two put it in opposite orders, each by more than any stated margin, and it's otherwise too close to tell if one is within that margin. Signs are counted likewise. A percentage is null where the mean size is within the margin. Agreement between methods doesn't show that they're right.", "quantities": [{"quantity": "the polar phase's mean static permittivity", "methods_and_checks": ["DFT, for one domain at 0 K, from structures that the learned potential PET-MAD proposed. Each functional has its own relaxations. Against measurements, the static permittivity of stress-free cells in r²SCAN+rVV10 had errors of −31 to +145% (8 values) in HfO2 and its alloys and −11 to +27% (6 values) in ZrO2 and its alloys."], "members": [{"member": "La", "note": "In every method the polar cell lies 30 to 34% of the way from the pure phase to the tetragonal phase, so its piezoelectric constants can be far from an undistorted one's.", "r²SCAN+rVV10": 25.7, "r²SCAN": 26.4, "PBEsol": 27.4, "LDA": 26.1, "HSE06": 25.3}, {"member": "Al", "note": "Its own record lists a doubt. Of two searches for the stress-free polar phase, before any neutral vacancy was added, the less distorted cell was kept, which lay 14% of the way to another phase or variant. The other, at 32%, was 4 meV per formula unit lower in r²SCAN+rVV10.", "r²SCAN+rVV10": 25.8, "r²SCAN": 26.5, "PBEsol": 27.7, "LDA": 25.2, "HSE06": 28.3}, {"member": "Y", "note": "In every method the polar cell lies 33 to 42% of the way from the pure phase to the tetragonal phase, so its piezoelectric constants can be far from an undistorted one's.", "r²SCAN+rVV10": 36.6, "r²SCAN": 36.6, "PBEsol": 39.4, "HSE06": 33.7}, {"member": "Gd", "note": "In every method the polar cell lies 34 to 41% of the way from the pure phase to the tetragonal phase, so its piezoelectric constants can be far from an undistorted one's.", "r²SCAN+rVV10": 26.4, "r²SCAN": 26.9, "PBEsol": 28.3, "LDA": 27.6, "HSE06": 25.7}, {"member": "Ga", "note": "In HSE06 the polar cell lies 26% of the way from the pure phase to the tetragonal phase, so its piezoelectric constants can be far from an undistorted one's. Of two searches for the stress-free polar phase, before any neutral vacancy was added, the less distorted cell was kept, which lay 21% of the way to another phase or variant. The other, at 27%, was 6 meV per formula unit lower in r²SCAN+rVV10.", "r²SCAN+rVV10": 24.0, "r²SCAN": 24.4, "PBEsol": 25.5, "LDA": 25.2, "HSE06": 23.9}], "agreement": {"margin": 0.3, "all methods": {"on_each_member's_sign": {"agree": 5, "disagree": 0}, "on_each_pair's_order": {"agree": 7, "disagree": 2, "too_close_to_tell": 1}}, "r²SCAN against r²SCAN+rVV10": {"on_each_member's_sign": {"agree": 5, "disagree": 0}, "on_each_pair's_order": {"agree": 9, "disagree": 0, "too_close_to_tell": 1}, "mean_difference": 0.46, "mean_absolute_difference_as_percent_of_the_mean_size": 1.7, "mean_absolute_difference_in_changes_between_members_as_percent_of_their_mean_size": 6.6}, "PBEsol against r²SCAN+rVV10": {"on_each_member's_sign": {"agree": 5, "disagree": 0}, "on_each_pair's_order": {"agree": 9, "disagree": 0, "too_close_to_tell": 1}, "mean_difference": 1.96, "mean_absolute_difference_as_percent_of_the_mean_size": 7.1, "mean_absolute_difference_in_changes_between_members_as_percent_of_their_mean_size": 10.8}, "HSE06 against r²SCAN+rVV10": {"on_each_member's_sign": {"agree": 5, "disagree": 0}, "on_each_pair's_order": {"agree": 8, "disagree": 1, "too_close_to_tell": 1}, "mean_difference": -0.32, "mean_absolute_difference_as_percent_of_the_mean_size": 4.8, "mean_absolute_difference_in_changes_between_members_as_percent_of_their_mean_size": 44.0}, "LDA against r²SCAN+rVV10": {"on_each_member's_sign": {"agree": 4, "disagree": 0}, "on_each_pair's_order": {"agree": 4, "disagree": 0, "too_close_to_tell": 2}, "mean_difference": 0.55, "mean_absolute_difference_as_percent_of_the_mean_size": 3.3, "mean_absolute_difference_in_changes_between_members_as_percent_of_their_mean_size": 84.9}}}, {"quantity": "the polar phase's e33, in C/m²", "methods_and_checks": ["DFT, for one domain at 0 K, from structures that the learned potential PET-MAD proposed. Each functional has its own relaxations. Signs are for an axis along the polarisation, as counted from the fluorite structure. This quantity wasn't checked against measurements in HfO2 or ZrO2."], "members": [{"member": "La", "note": "In every method the polar cell lies 30 to 34% of the way from the pure phase to the tetragonal phase, so its piezoelectric constants can be far from an undistorted one's.", "r²SCAN": -0.56, "PBEsol": -0.48, "LDA": -0.28, "HSE06": -0.54}, {"member": "Al", "note": "Its own record lists a doubt. Of two searches for the stress-free polar phase, before any neutral vacancy was added, the less distorted cell was kept, which lay 14% of the way to another phase or variant. The other, at 32%, was 4 meV per formula unit lower in r²SCAN+rVV10.", "r²SCAN": -1.68, "PBEsol": -1.95, "LDA": -1.8, "HSE06": -1.69}, {"member": "Y", "note": "In every method the polar cell lies 33 to 42% of the way from the pure phase to the tetragonal phase, so its piezoelectric constants can be far from an undistorted one's.", "r²SCAN": 2.11, "PBEsol": 1.09, "HSE06": 1.82}, {"member": "Gd", "note": "In every method the polar cell lies 34 to 41% of the way from the pure phase to the tetragonal phase, so its piezoelectric constants can be far from an undistorted one's.", "PBEsol": 0.05, "LDA": 0.63, "HSE06": -0.1}, {"member": "Ga", "note": "In HSE06 the polar cell lies 26% of the way from the pure phase to the tetragonal phase, so its piezoelectric constants can be far from an undistorted one's. Of two searches for the stress-free polar phase, before any neutral vacancy was added, the less distorted cell was kept, which lay 21% of the way to another phase or variant. The other, at 27%, was 6 meV per formula unit lower in r²SCAN+rVV10.", "r²SCAN": -1.49, "PBEsol": -1.68, "LDA": -2.25, "HSE06": -1.42}]}, {"quantity": "the polar phase's d33 with its plane clamped, in pm/V", "methods_and_checks": ["DFT, for one domain at 0 K, from structures that the learned potential PET-MAD proposed. Each functional has its own relaxations. Signs are for an axis along the polarisation, as counted from the fluorite structure. This quantity wasn't checked against measurements in HfO2 or ZrO2."], "members": [{"member": "La", "note": "In every method the polar cell lies 30 to 34% of the way from the pure phase to the tetragonal phase, so its piezoelectric constants can be far from an undistorted one's.", "r²SCAN": -1.38, "PBEsol": -1.1, "LDA": -0.41, "HSE06": -1.36}, {"member": "Al", "note": "Its own record lists a doubt. Of two searches for the stress-free polar phase, before any neutral vacancy was added, the less distorted cell was kept, which lay 14% of the way to another phase or variant. The other, at 32%, was 4 meV per formula unit lower in r²SCAN+rVV10. The polar phase's softest strain has a modulus of 40 GPa in r²SCAN+rVV10, 40 GPa in r²SCAN, 40 GPa in PBEsol, 61 GPa in LDA and 28 GPa in HSE06, so the constants d that involve it are uncertain.", "r²SCAN": -5.51, "PBEsol": -7.15, "LDA": -5.2, "HSE06": -6.59}, {"member": "Y", "note": "In every method the polar cell lies 33 to 42% of the way from the pure phase to the tetragonal phase, so its piezoelectric constants can be far from an undistorted one's.", "r²SCAN": 6.43, "PBEsol": 2.25, "HSE06": 5.04}, {"member": "Gd", "note": "In every method the polar cell lies 34 to 41% of the way from the pure phase to the tetragonal phase, so its piezoelectric constants can be far from an undistorted one's.", "r²SCAN": 0.11, "PBEsol": 0.45, "LDA": 2.29, "HSE06": -0.13}, {"member": "Ga", "note": "In HSE06 the polar cell lies 26% of the way from the pure phase to the tetragonal phase, so its piezoelectric constants can be far from an undistorted one's. Of two searches for the stress-free polar phase, before any neutral vacancy was added, the less distorted cell was kept, which lay 21% of the way to another phase or variant. The other, at 27%, was 6 meV per formula unit lower in r²SCAN+rVV10.", "r²SCAN": -4.13, "PBEsol": -4.9, "LDA": -6.73, "HSE06": -3.92}]}, {"quantity": "the tetragonal phase's mean static permittivity", "methods_and_checks": ["DFT, for one domain at 0 K, from structures that the learned potential PET-MAD proposed. Each functional has its own relaxations. Against measurements, the static permittivity of stress-free cells in r²SCAN+rVV10 had errors of −31 to +145% (8 values) in HfO2 and its alloys and −11 to +27% (6 values) in ZrO2 and its alloys."], "members": [{"member": "La", "note": "In every method the tetragonal cell has distorted with the cell's own period, and only 62 to 71% of the Hf and Zr that could have eight bonds keep them. That can halve its permittivity.", "r²SCAN+rVV10": 32.6, "r²SCAN": 33.7, "PBEsol": 33.8, "LDA": 32.8, "HSE06": 31.7}, {"member": "Al", "note": "In every method the tetragonal cell has distorted with the cell's own period, and only 57 to 67% of the Hf and Zr that could have eight bonds keep them. That can halve its permittivity. In r²SCAN+rVV10 the tetragonal cell would deform if it were wholly free, so its permittivity is only that of a held cell. The other methods weren't tested for that. The tetragonal phase's ions don't respond linearly to fields of ±1 MV/cm in r²SCAN+rVV10, so its linear values may hold only for much smaller ones.", "LDA": 35.2, "HSE06": 35.7}, {"member": "Y", "note": "In r²SCAN+rVV10, r²SCAN, PBEsol and HSE06 the tetragonal cell has distorted with the cell's own period, and only 71 to 76% of the Hf and Zr that could have eight bonds keep them. That can halve its permittivity.", "r²SCAN+rVV10": 33.4, "r²SCAN": 35.5, "PBEsol": 35.4, "LDA": 31.9, "HSE06": 33.5}, {"member": "Gd", "note": "In r²SCAN+rVV10, r²SCAN, PBEsol and HSE06 the tetragonal cell has distorted with the cell's own period, and only 71 to 76% of the Hf and Zr that could have eight bonds keep them. That can halve its permittivity.", "r²SCAN+rVV10": 34.3, "r²SCAN": 36.6, "PBEsol": 36.1, "LDA": 32.9, "HSE06": 34.8}, {"member": "Ga", "r²SCAN+rVV10": 30.1, "r²SCAN": 31.9, "PBEsol": 32.4, "LDA": 30.0, "HSE06": 30.3}]}, {"quantity": "the monoclinic phase's mean static permittivity", "methods_and_checks": ["DFT, for one domain at 0 K, from structures that the learned potential PET-MAD proposed. Each functional has its own relaxations. Against measurements, the static permittivity of stress-free cells in r²SCAN+rVV10 had errors of −31 to +145% (8 values) in HfO2 and its alloys and −11 to +27% (6 values) in ZrO2 and its alloys."], "members": [{"member": "La", "r²SCAN+rVV10": 19.5, "r²SCAN": 19.4, "PBEsol": 19.8, "LDA": 19.0, "HSE06": 18.6}, {"member": "Al", "r²SCAN+rVV10": 18.2, "r²SCAN": 18.7, "PBEsol": 19.1, "LDA": 18.1, "HSE06": 18.2}, {"member": "Y", "r²SCAN+rVV10": 17.8, "r²SCAN": 18.3, "PBEsol": 18.8, "LDA": 17.7, "HSE06": 17.6}, {"member": "Gd", "r²SCAN+rVV10": 18.0, "r²SCAN": 18.5, "PBEsol": 18.9, "LDA": 17.9, "HSE06": 17.9}, {"member": "Ga", "r²SCAN+rVV10": 18.3, "r²SCAN": 18.7, "PBEsol": 19.3, "LDA": 18.3, "HSE06": 18.1}], "agreement": {"margin": 0.2, "all methods": {"on_each_member's_sign": {"agree": 5, "disagree": 0}, "on_each_pair's_order": {"agree": 6, "disagree": 0, "too_close_to_tell": 4}}, "r²SCAN against r²SCAN+rVV10": {"on_each_member's_sign": {"agree": 5, "disagree": 0}, "on_each_pair's_order": {"agree": 6, "disagree": 0, "too_close_to_tell": 4}, "mean_difference": 0.36, "mean_absolute_difference_as_percent_of_the_mean_size": 2.2, "mean_absolute_difference_in_changes_between_members_as_percent_of_their_mean_size": 35.1}, "PBEsol against r²SCAN+rVV10": {"on_each_member's_sign": {"agree": 5, "disagree": 0}, "on_each_pair's_order": {"agree": 7, "disagree": 0, "too_close_to_tell": 3}, "mean_difference": 0.82, "mean_absolute_difference_as_percent_of_the_mean_size": 4.5}, "LDA against r²SCAN+rVV10": {"on_each_member's_sign": {"agree": 5, "disagree": 0}, "on_each_pair's_order": {"agree": 7, "disagree": 0, "too_close_to_tell": 3}, "mean_difference": -0.16, "mean_absolute_difference_as_percent_of_the_mean_size": 0.9, "mean_absolute_difference_in_changes_between_members_as_percent_of_their_mean_size": 27.0}, "HSE06 against r²SCAN+rVV10": {"on_each_member's_sign": {"agree": 5, "disagree": 0}, "on_each_pair's_order": {"agree": 6, "disagree": 0, "too_close_to_tell": 4}, "mean_difference": -0.28, "mean_absolute_difference_as_percent_of_the_mean_size": 1.5, "mean_absolute_difference_in_changes_between_members_as_percent_of_their_mean_size": 51.4}}}]}